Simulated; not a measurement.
{"formula": "WO3", "space_group": "P4/ncc", "property": "shifts of the vibrations at Γ with pressure", "method": {"name": "harmonic modes at Γ, from force constants by perturbation theory in r²SCAN, in cells with 2% less and more volume, with the shape and atoms relaxed", "program": "The DFT code, with our own scripts for the modes and their slopes", "known_error": "In our tests on 14 insulators without moments, half of 62 measured slopes, all under 10 cm⁻¹ per GPa, were met within 0.4, and nine in ten within 1.1."}, "notes": ["A Grüneisen parameter is −d ln ν/d ln V, and a slope is that times the frequency over the bulk modulus, both at zero pressure and 0 K.", "A line whose frequency is imaginary or zero is given no shift.", "Under 50 cm⁻¹ neither a Grüneisen parameter nor a slope counts as a value, since a small error in the forces can change them much.", "In our tests, two codes' Grüneisen parameters differed by up to 0.15 for lines above 170 cm⁻¹, and mostly by up to 0.4 for those from 90 to 150, and none under 90 was compared. For a line near 90 cm⁻¹ that pressure softens fast, they were −5.9 and −4.4.", "Polar modes are taken at their transverse frequencies.", "A negative frequency is an imaginary one.", "The values leave out spin–orbit coupling.", "The remaining notes are on the crystal's structure and ground state.", "The gap in r²SCAN is typically 20 to 30% too narrow, by our tests."], "caution": "Some of these results are doubtful; see the notes after them.", "structure": {"origin_choice": 2, "cell": {"a": 5.221, "c": 7.947}, "sites": [["W", "4c", 0.25, 0.25, 0.2141], ["O", "4c", 0.25, 0.25, 0.4953], ["O", "8f", 0.0441, 0.9559, 0.25]], "relaxed_in": "r²SCAN", "starting_structure": "a calculated one from the Materials Project"}, "values": {"highest_mode_slope_cm-1_per_GPa": null, "highest_mode_gruneisen_parameter": null, "least_gruneisen_parameter_of_modes_from_50_cm-1": null, "modes": [{"frequency_cm-1": -128, "symmetry": "Eu", "allowed_in": "infrared", "gruneisen_parameter": null, "slope_cm-1_per_GPa": null, "kinetic_energy_and_motion": "O 71%, W 29%; stretches W–O"}, {"frequency_cm-1": -106, "symmetry": "Eg", "allowed_in": "Raman", "gruneisen_parameter": null, "slope_cm-1_per_GPa": null, "kinetic_energy_and_motion": "O 51%, W 49%"}, {"frequency_cm-1": 32, "symmetry": "Eg", "allowed_in": "Raman", "gruneisen_parameter": null, "slope_cm-1_per_GPa": null, "kinetic_energy_and_motion": "O 66%, W 34%"}, {"frequency_cm-1": 97, "symmetry": "Eg", "allowed_in": "Raman", "gruneisen_parameter": null, "slope_cm-1_per_GPa": null, "kinetic_energy_and_motion": "O 66%, W 34%"}, {"frequency_cm-1": 134, "symmetry": "A1g", "allowed_in": "Raman", "gruneisen_parameter": null, "slope_cm-1_per_GPa": null, "kinetic_energy_and_motion": "W 81%, O 19%"}, {"frequency_cm-1": 162, "symmetry": "A2g", "allowed_in": "neither Raman nor infrared", "gruneisen_parameter": null, "slope_cm-1_per_GPa": null, "kinetic_energy_and_motion": "W 84%, O 16%"}, {"frequency_cm-1": 178, "symmetry": "A1u", "allowed_in": "neither Raman nor infrared", "gruneisen_parameter": null, "slope_cm-1_per_GPa": null, "kinetic_energy_and_motion": "O 70%, W 30%"}, {"frequency_cm-1": 213, "symmetry": "A1g", "allowed_in": "Raman", "gruneisen_parameter": null, "slope_cm-1_per_GPa": null, "kinetic_energy_and_motion": "O 86%"}, {"frequency_cm-1": 242, "symmetry": "Eu", "allowed_in": "infrared", "gruneisen_parameter": null, "slope_cm-1_per_GPa": null, "kinetic_energy_and_motion": "O 84%, W 16%"}, {"frequency_cm-1": 248, "symmetry": "A1u", "allowed_in": "neither Raman nor infrared", "gruneisen_parameter": null, "slope_cm-1_per_GPa": null, "kinetic_energy_and_motion": "W 65%, O 35%"}, {"frequency_cm-1": 250, "symmetry": "B1g", "allowed_in": "Raman", "gruneisen_parameter": null, "slope_cm-1_per_GPa": null, "kinetic_energy_and_motion": "O 100%"}, {"frequency_cm-1": 254, "symmetry": "B1u", "allowed_in": "neither Raman nor infrared", "gruneisen_parameter": null, "slope_cm-1_per_GPa": null, "kinetic_energy_and_motion": "O 100%"}, {"frequency_cm-1": 257, "symmetry": "Eg", "allowed_in": "Raman", "gruneisen_parameter": null, "slope_cm-1_per_GPa": null, "kinetic_energy_and_motion": "O 68%, W 32%"}, {"frequency_cm-1": 299, "symmetry": "Eu", "allowed_in": "infrared", "gruneisen_parameter": null, "slope_cm-1_per_GPa": null, "kinetic_energy_and_motion": "O 96%"}, {"frequency_cm-1": 320, "symmetry": "Eu", "allowed_in": "infrared", "gruneisen_parameter": null, "slope_cm-1_per_GPa": null, "kinetic_energy_and_motion": "O 64%, W 36%"}, {"frequency_cm-1": 342, "symmetry": "A2u", "allowed_in": "infrared", "gruneisen_parameter": null, "slope_cm-1_per_GPa": null, "kinetic_energy_and_motion": "O 85%, W 15%"}, {"frequency_cm-1": 351, "symmetry": "Eu", "allowed_in": "infrared", "gruneisen_parameter": null, "slope_cm-1_per_GPa": null, "kinetic_energy_and_motion": "O 65%, W 35%"}, {"frequency_cm-1": 351, "symmetry": "A2g", "allowed_in": "neither Raman nor infrared", "gruneisen_parameter": null, "slope_cm-1_per_GPa": null, "kinetic_energy_and_motion": "O 94%"}, {"frequency_cm-1": 377, "symmetry": "Eg", "allowed_in": "Raman", "gruneisen_parameter": null, "slope_cm-1_per_GPa": null, "kinetic_energy_and_motion": "W 51%, O 49%"}, {"frequency_cm-1": 421, "symmetry": "Eg", "allowed_in": "Raman", "gruneisen_parameter": null, "slope_cm-1_per_GPa": null, "kinetic_energy_and_motion": "O 99%"}, {"frequency_cm-1": 475, "symmetry": "B2g", "allowed_in": "Raman", "gruneisen_parameter": null, "slope_cm-1_per_GPa": null, "kinetic_energy_and_motion": "O 100%"}, {"frequency_cm-1": 478, "symmetry": "B2u", "allowed_in": "neither Raman nor infrared", "gruneisen_parameter": null, "slope_cm-1_per_GPa": null, "kinetic_energy_and_motion": "O 100%"}, {"frequency_cm-1": 573, "symmetry": "Eg", "allowed_in": "Raman", "gruneisen_parameter": null, "slope_cm-1_per_GPa": null, "kinetic_energy_and_motion": "O 100%; stretches W–O"}, {"frequency_cm-1": 591, "symmetry": "Eu", "allowed_in": "infrared", "gruneisen_parameter": null, "slope_cm-1_per_GPa": null, "kinetic_energy_and_motion": "O 100%; stretches W–O"}, {"frequency_cm-1": 598, "symmetry": "B1g", "allowed_in": "Raman", "gruneisen_parameter": null, "slope_cm-1_per_GPa": null, "kinetic_energy_and_motion": "O 100%; stretches W–O"}, {"frequency_cm-1": 616, "symmetry": "B1u", "allowed_in": "neither Raman nor infrared", "gruneisen_parameter": null, "slope_cm-1_per_GPa": null, "kinetic_energy_and_motion": "O 100%; stretches W–O"}, {"frequency_cm-1": 831, "symmetry": "A2u", "allowed_in": "infrared", "gruneisen_parameter": null, "slope_cm-1_per_GPa": null, "kinetic_energy_and_motion": "O 95%; stretches W–O"}, {"frequency_cm-1": 835, "symmetry": "A1g", "allowed_in": "Raman", "gruneisen_parameter": null, "slope_cm-1_per_GPa": null, "kinetic_energy_and_motion": "O 95%; stretches W–O"}, {"frequency_cm-1": 882, "symmetry": "A2g", "allowed_in": "neither Raman nor infrared", "gruneisen_parameter": null, "slope_cm-1_per_GPa": null, "kinetic_energy_and_motion": "O 91%; stretches W–O"}, {"frequency_cm-1": 1037, "symmetry": "A1u", "allowed_in": "neither Raman nor infrared", "gruneisen_parameter": null, "slope_cm-1_per_GPa": null, "kinetic_energy_and_motion": "O 95%; stretches W–O"}, {"frequency_cm-1": 1037, "symmetry": "A2u", "allowed_in": "infrared", "gruneisen_parameter": null, "slope_cm-1_per_GPa": null, "kinetic_energy_and_motion": "O 100%; stretches W–O"}, {"frequency_cm-1": 1077, "symmetry": "A2g", "allowed_in": "neither Raman nor infrared", "gruneisen_parameter": null, "slope_cm-1_per_GPa": null, "kinetic_energy_and_motion": "O 99%; stretches W–O"}], "bulk_modulus_GPa": 76, "percent_change_of_axes_for_1_percent_of_volume": {"a": 0.33, "c": 0.33}}, "measured": ["Measured on WO3 (P21/c): bulk modulus 27 GPa."], "ground_state": {"method": "r²SCAN", "program": "dft", "energy_above_hull_meV_per_atom": 5, "magnetic_order": "none"}, "notes_on_the_results": {"notes": ["An imaginary frequency means that in r²SCAN the crystal would distort along that vibration. Moving the atoms along the vibration at 128i cm⁻¹ would lower the space group to Aea2 or Pna2_1, or further, depending on how its components are combined.", "No shift counts as a value, since the structure is unstable as calculated.", "Its harmonic spectrum, by frozen waves, has a mode of 124i cm⁻¹ at Γ, so the crystal may distort at 0 K, and all of this is for the undistorted structure.", "The remaining notes are on the crystal's structure and ground state.", "The crystal lies 5 meV per atom above another structure of this formula, a measured one (COD 2106293) in space group P-1."]}, "run_times": {"this_property": ["r²SCAN relaxation in a fixed cell, 7 runs (16 atoms, 245 k-points): from 7 s (2 steps) to 14 s (6 steps) on 16 vCPUs (AMD EPYC), summing to 75 s.", "r²SCAN DFPT Γ-point phonons with their ground state, 3 runs (16 atoms, 64 k-points): 21 to 25 s each on 16 vCPUs (AMD EPYC), summing to 69 s.", "Together these used 38 vCPU-minutes."]}}